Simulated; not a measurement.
{"material": "amorphous C₅₁H₄₉ at 2.213 g/cm³", "family": "covalent amorphous films", "design": {"base": "C", "second": "H", "second_percent": 49, "third": null, "third_percent": 0, "fourth": null, "fourth_percent": 0, "packing": 98}, "nominal_atomic_percent": {"C": 51.0, "H": 49.0}, "method": "One cell of this glass, which learned potentials quenched from the melt and DFT then relaxed. One cell's values scatter about the glass's. Springs hindered gas molecules from forming while it was hot, and where there is Si they also hinder any O from bonding to C or H. The density is an input. So fast a quench leaves far more dangling bonds than a real film has, and the composition may really crystallise or unmix. VASP then calculated the cells in r²SCAN+rVV10 at one k-point, without spin. A cell counts as relaxed if no force is over 0.15 eV/Å. A learned potential proposes how the ions follow a strain or a field, and directions in which it slides are pinned. That can leave one cell's modulus a fifth too high. The moduli are Voigt's averages, an upper bound. Neighbours are counted within 0.4 Å of the sum of their covalent radii but not across four-membered rings, and their means are over the atoms other than hydrogen. The mean bond length averages each kind of bond's median, and leaves out bonds to hydrogen. The formation energy is from the elements' crystals and molecules, whose runs had their own cutoff and k-meshes, with no correction. The electrons' responses are plain r²SCAN's. The spectrum is of independent electrons on a finer mesh, with the empty bands raised by HSE06's shift. The index is at 633 nm, from ε∞ in a finite field, with that spectrum's dispersion. A defect's absorption can pull a cell's index below √ε∞.", "check_against_measurements": {"summary": "Against measurements on deposited films, at their measured densities, this method's mean error, and its root-mean-square error in a change, were: Young's modulus 15% high and 31% (9 cases, and 4 with no value); index 31% high and 76% (10 cases, and 7 with no value); dielectric constant κ 4% low and 23% (13 cases, and 1 with no value). Over amorphous materials of all sorts, they were 1% high and 2% for 50 bond lengths, and 1% high and 13% for 53 coordination numbers. The index did no better than predicting no change. No formation energy or thermal conductivity was compared.", "properties": {"Young's modulus": {"bar": "missed, with an error in a change of 31%, against a bar of 22% and 143% for predicting no change", "least_change_taken_as_resolved": "37%"}, "dielectric constant κ": {"bar": "missed, with an error in a change of 23%, against a bar of 15% and 40% for predicting no change", "least_change_taken_as_resolved": "27%"}, "mean bond length": {"bar": "missed, with an error in a change of 2.7% among films, against a bar of 2% and 22% for predicting no change", "least_change_taken_as_resolved": "4%"}, "mean coordination number": {"bar": "missed, with an error in a change of 13% (15% among films), against a bar of 10% and 69% for predicting no change", "least_change_taken_as_resolved": "17%"}}, "failed": {"refractive index": "an error in a change of 76%, against a bar of 3.5% and 18% for predicting no change"}}, "atoms_in_the_cell": {"C": 77, "H": 74}, "density_g_per_cm3": 2.213, "youngs_modulus_gpa": 232.069, "mean_coordination": 3.74, "mean_bond_length_angstrom": 1.498, "formation_energy_ev_per_atom": 0.185, "pressure_gpa": 27.397, "bulk_modulus_gpa": 202.308, "shear_modulus_gpa": 88.656, "hse06_gap_between_levels_at_gamma_ev": 0.722, "failures": ["It gave no response to a field. Its ε∞ was very uneven or far too large, as a level in the gap can make it, and is left out."], "structure_from_the_learned_potential": {"cubic_cell_side_angstrom": 9.085, "positions_angstrom": {"C": [[1.842, 4.719, 8.679], [0.052, 3.779, 5.721], [8.234, 7.466, 8.101], [0.98, 4.92, 7.542], [2.697, 8.718, 8.089], [4.249, 3.943, 4.82], [7.423, 0.002, 4.154], [0.193, 7.751, 3.083], [6.957, 2.038, 3.079], [5.494, 2.206, 3.453], [4.148, 4.618, 0.336], [5.431, 3.254, 4.43], [6.633, 3.465, 5.006], [4.744, 1.718, 0.564], [7.137, 6.684, 3.956], [7.716, 1.058, 5.192], [1.069, 6.831, 0.802], [7.757, 8.761, 7.741], [2.262, 4.738, 1.961], [2.096, 8.378, 5.568], [3.165, 8.732, 6.625], [1.376, 4.111, 6.312], [6.597, 8.94, 7.064], [1.526, 6.962, 5.899], [3.297, 3.228, 7.569], [2.883, 8.509, 4.2], [8.974, 0.874, 5.899], [2.879, 0.916, 3.945], [8.899, 2.934, 1.665], [7.417, 2.781, 1.857], [5.52, 7.953, 7.346], [0.048, 1.502, 7.103], [8.161, 7.797, 4.088], [0.63, 7.27, 8.422], [1.245, 2.077, 7.578], [7.339, 6.466, 8.086], [0.57, 0.572, 9.081], [8.43, 0.889, 8.255], [6.09, 8.806, 2.237], [1.334, 6.433, 7.35], [1.214, 8.61, 8.188], [1.819, 5.301, 3.268], [2.134, 2.885, 6.76], [7.765, 5.256, 8.774], [0.706, 2.021, 2.419], [8.576, 4.537, 7.75], [8.182, 4.764, 6.292], [6.592, 4.753, 0.517], [1.093, 0.437, 5.268], [6.348, 8.27, 1.064], [3.779, 4.636, 1.804], [6.828, 4.127, 1.84], [7.629, 2.47, 4.422], [4.509, 5.711, 2.548], [1.015, 2.506, 3.806], [4.551, 2.538, 7.403], [5.054, 7.814, 5.137], [7.176, 0.571, 2.818], [8.928, 3.242, 4.36], [4.44, 5.171, 5.69], [6.011, 6.514, 7.479], [2.309, 7.626, 1.162], [8.997, 7.046, 1.796], [5.867, 5.648, 6.013], [4.781, 8.57, 2.802], [4.329, 7.804, 6.45], [5.382, 2.609, 8.648], [3.277, 7.795, 0.033], [4.287, 8.121, 3.959], [5.459, 4.084, 8.905], [6.84, 4.541, 5.86], [1.458, 5.332, 0.83], [6.249, 6.856, 5.152], [3.071, 4.126, 8.56], [1.425, 1.753, 8.859], [1.578, 1.306, 4.404], [6.587, 1.076, 6.242]], "H": [[8.43, 5.591, 0.451], [8.537, 3.474, 7.948], [7.4, 4.783, 2.486], [2.301, 6.319, 5.51], [5.341, 5.363, 3.134], [1.646, 1.817, 1.934], [0.67, 6.729, 5.294], [3.703, 4.197, 3.93], [2.933, 0.622, 8.448], [3.645, 1.385, 4.558], [3.553, 6.843, 8.701], [4.51, 0.789, 0.076], [5.451, 8.814, 5.285], [4.212, 5.678, 0.13], [4.026, 8.878, 2.098], [0.044, 2.948, 0.605], [2.825, 7.139, 1.968], [0.856, 8.826, 7.206], [3.582, 3.234, 5.294], [2.165, 4.74, 4.108], [5.652, 1.273, 5.744], [7.745, 1.538, 8.785], [0.744, 5.347, 3.35], [3.877, 6.215, 3.252], [2.061, 8.625, 1.524], [2.197, 6.294, 3.413], [2.275, 8.11, 3.418], [1.855, 3.181, 3.738], [0.58, 8.741, 2.91], [0.491, 4.883, 0.998], [3.448, 0.659, 6.377], [8.45, 5.8, 6.068], [6.967, 7.359, 5.807], [3.889, 5.022, 6.613], [7.625, 5.716, 4.038], [5.869, 4.049, 2.302], [0.978, 7.236, 3.575], [8.72, 4.073, 3.695], [4.172, 8.197, 0.466], [7.993, 0.452, 2.125], [3.826, 2.13, 0.972], [2.366, 6.426, 7.681], [2.414, 2.284, 5.905], [2.223, 2.118, 0.377], [5.191, 8.25, 8.324], [7.159, 8.653, 0.492], [0.245, 1.064, 2.533], [8.576, 7.691, 5.083], [3.938, 5.958, 5.154], [2.016, 4.696, 5.681], [5.397, 1.467, 1.362], [5.776, 7.466, 0.655], [0.37, 0.227, 0.992], [8.197, 7.546, 1.283], [5.283, 6.059, 8.121], [6.435, 8.812, 4.437], [8.825, 2.918, 6.325], [7.03, 2.208, 1.029], [6.651, 6.721, 2.997], [0.042, 3.928, 2.009], [3.915, 6.845, 6.716], [4.87, 6.476, 1.88], [5.195, 1.258, 3.891], [5.518, 4.434, 7.883], [6.795, 1.964, 6.83], [8.565, 6.086, 2.059], [5.123, 2.97, 6.589], [3.107, 1.192, 2.923], [4.02, 3.668, 2.223], [6.368, 2.239, 8.42], [4.384, 1.507, 7.138], [4.795, 2.337, 2.65], [6.187, 5.721, 0.809], [1.962, 3.699, 1.914]]}}, "structure_relaxed_by_dft": {"cubic_cell_side_angstrom": 9.085, "positions_angstrom": {"C": [[1.851, 4.691, 8.68], [0.087, 3.823, 5.675], [8.209, 7.47, 8.112], [1.008, 4.934, 7.531], [2.699, 8.719, 8.113], [4.248, 3.943, 4.849], [7.413, 9.083, 4.13], [0.181, 7.747, 3.063], [6.955, 2.04, 3.079], [5.496, 2.2, 3.471], [4.154, 4.592, 0.341], [5.434, 3.238, 4.467], [6.648, 3.479, 5.019], [4.744, 1.71, 0.583], [7.142, 6.673, 3.958], [7.687, 1.049, 5.185], [1.065, 6.819, 0.796], [7.721, 8.776, 7.751], [2.276, 4.749, 1.965], [2.086, 8.395, 5.562], [3.15, 8.731, 6.632], [1.415, 4.125, 6.301], [6.553, 8.966, 7.104], [1.519, 6.978, 5.873], [3.307, 3.2, 7.564], [2.877, 8.547, 4.202], [8.951, 0.876, 5.872], [2.909, 0.96, 3.99], [8.899, 2.924, 1.65], [7.413, 2.776, 1.848], [5.491, 7.935, 7.357], [0.045, 1.483, 7.076], [8.159, 7.792, 4.072], [0.619, 7.275, 8.424], [1.247, 2.063, 7.552], [7.339, 6.458, 8.081], [0.544, 0.579, 9.061], [8.406, 0.914, 8.22], [6.08, 8.804, 2.214], [1.326, 6.455, 7.333], [1.208, 8.612, 8.209], [1.849, 5.326, 3.276], [2.14, 2.878, 6.749], [7.781, 5.237, 8.752], [0.711, 2.015, 2.415], [8.601, 4.531, 7.727], [8.215, 4.799, 6.263], [6.601, 4.746, 0.505], [1.073, 0.462, 5.235], [6.35, 8.24, 1.06], [3.796, 4.625, 1.813], [6.823, 4.123, 1.83], [7.636, 2.475, 4.418], [4.515, 5.713, 2.55], [1.037, 2.54, 3.782], [4.556, 2.488, 7.41], [5.044, 7.811, 5.151], [7.17, 0.574, 2.793], [8.938, 3.265, 4.322], [4.457, 5.17, 5.705], [5.988, 6.494, 7.469], [2.295, 7.626, 1.173], [8.993, 6.998, 1.803], [5.875, 5.653, 6.049], [4.776, 8.588, 2.806], [4.305, 7.79, 6.461], [5.386, 2.588, 8.647], [3.285, 7.795, 0.06], [4.281, 8.137, 3.962], [5.465, 4.07, 8.894], [6.863, 4.542, 5.881], [1.472, 5.334, 0.829], [6.257, 6.857, 5.169], [3.077, 4.09, 8.562], [1.403, 1.76, 8.84], [1.588, 1.347, 4.405], [6.565, 1.092, 6.252]], "H": [[8.44, 5.579, 0.431], [8.563, 3.461, 7.902], [7.376, 4.776, 2.497], [2.301, 6.331, 5.5], [5.382, 5.382, 3.097], [1.636, 1.773, 1.915], [0.671, 6.727, 5.26], [3.706, 4.19, 3.953], [2.958, 0.623, 8.464], [3.661, 1.423, 4.63], [3.57, 6.842, 8.732], [4.544, 0.753, 0.125], [5.451, 8.796, 5.318], [4.201, 5.655, 0.129], [4.013, 8.941, 2.125], [0.04, 2.924, 0.586], [2.804, 7.144, 1.992], [0.875, 8.822, 7.222], [3.585, 3.265, 5.366], [2.224, 4.786, 4.12], [5.633, 1.298, 5.754], [7.745, 1.572, 8.773], [0.775, 5.353, 3.384], [3.89, 6.172, 3.294], [2.034, 8.628, 1.524], [2.218, 6.327, 3.395], [2.262, 8.175, 3.411], [1.87, 3.227, 3.717], [0.543, 8.739, 2.857], [0.515, 4.873, 1.004], [3.449, 0.656, 6.386], [8.463, 5.842, 6.069], [6.966, 7.369, 5.813], [3.903, 5.031, 6.63], [7.634, 5.704, 4.043], [5.85, 4.022, 2.265], [0.981, 7.259, 3.569], [8.711, 4.07, 3.63], [4.175, 8.204, 0.514], [7.982, 0.444, 2.094], [3.81, 2.123, 0.96], [2.359, 6.471, 7.66], [2.417, 2.286, 5.89], [2.191, 2.131, 0.371], [5.162, 8.223, 8.335], [7.185, 8.591, 0.508], [0.219, 1.081, 2.589], [8.583, 7.693, 5.068], [3.958, 5.958, 5.161], [2.093, 4.695, 5.692], [5.393, 1.497, 1.397], [5.779, 7.44, 0.643], [0.315, 0.259, 0.979], [8.144, 7.439, 1.301], [5.268, 6.064, 8.141], [6.429, 8.802, 4.376], [8.864, 2.962, 6.252], [7.019, 2.202, 1.021], [6.646, 6.71, 3.0], [0.04, 3.92, 1.989], [3.874, 6.837, 6.723], [4.81, 6.513, 1.887], [5.195, 1.232, 3.871], [5.509, 4.425, 7.873], [6.801, 1.989, 6.821], [8.634, 6.018, 2.107], [5.116, 2.877, 6.567], [3.15, 1.252, 2.972], [4.031, 3.665, 2.259], [6.368, 2.203, 8.422], [4.385, 1.444, 7.2], [4.794, 2.351, 2.67], [6.195, 5.72, 0.791], [1.959, 3.714, 1.923]]}}, "run_times": ["melt and quenches on learned NEPs in LAMMPS, and an anneal on PET-MAD-S 1.6, 6 runs (151 atoms): 6,453 to 6,881 s each on 4 vCPUs (Intel Xeon).", "r²SCAN+rVV10 relaxation in VASP, 6 runs (151 atoms): 277 to 3,397 s each on 16 vCPUs (AMD EPYC, Intel Xeon).", "r²SCAN response to a field in VASP, 2 runs (151 atoms): 369 to 1,120 s each on 16 vCPUs (Intel Xeon).", "r²SCAN+rVV10 force constants in VASP, 2 runs (151 atoms): 609 to 807 s each on 16 vCPUs (AMD EPYC).", "r²SCAN+rVV10 elastic constants in VASP, 6 runs (151 atoms): 631 to 2,157 s each on 16 vCPUs (AMD EPYC, Intel Xeon).", "HSE06 levels in VASP, 4 runs (151 atoms): 57 to 772 s each on 16 vCPUs (AMD EPYC, Intel Xeon).", "r²SCAN optical spectrum in VASP, 4 runs (151 atoms): 418 to 931 s each on 16 vCPUs (AMD EPYC, Intel Xeon).", "r²SCAN response to a field in VASP, with no result, 2 runs: 83 to 3,307 s each on 16 vCPUs (AMD EPYC)."]}